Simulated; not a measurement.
{"formula": "Gd2WO6", "space_group": "P2_12_12_1", "property": "shifts of the vibrations at Γ with pressure", "method": {"name": "harmonic modes at Γ, from force constants by displacements in r²SCAN, in cells with 2% less and more volume, with the shape and atoms relaxed, in the same magnetic order", "program": "The DFT code, with our own scripts for the modes and their slopes", "known_error": "We haven't tested a magnet's slopes against measurement, but in 14 insulators without moments, half of 62 measured slopes, all under 10 cm⁻¹ per GPa, were met within 0.4."}, "notes": ["A Grüneisen parameter is −d ln ν/d ln V, and a slope is that times the frequency over the bulk modulus, both at zero pressure and 0 K.", "In our tests, two codes' Grüneisen parameters differed by up to 0.15 for lines above 170 cm⁻¹, and mostly by up to 0.4 for those from 90 to 150, and none under 90 was compared. For a line near 90 cm⁻¹ that pressure softens fast, they were −5.9 and −4.4.", "Polar modes are taken at their transverse frequencies.", "The values leave out spin–orbit coupling.", "The remaining notes are on the crystal's structure and ground state.", "A real form can lie above another if it is made at high pressure or temperature. DFT can also misrank two forms, as r²SCAN puts rutile above anatase, and hcp Co above bcc.", "In a wide-gap oxide of Ti, V, Nb, Ta, Mo or W, the gap in r²SCAN is typically 0 to 15% below the measured edge of absorption, by our tests.", "r²SCAN can choose the wrong magnetic order, or give one to a crystal that really has none."], "caution": "The crystal's structure or ground state is in some doubt; see the notes after the results.", "values": {"highest_mode_slope_cm-1_per_GPa": 3.8, "highest_mode_gruneisen_parameter": 0.65, "least_gruneisen_parameter_of_modes_from_50_cm-1": -0.5, "modes": [{"frequency_cm-1": 62, "symmetry": "A", "allowed_in": "Raman", "gruneisen_parameter": 0.6, "slope_cm-1_per_GPa": 0.3, "kinetic_energy_and_motion": "Gd 49%, W 37%"}, {"frequency_cm-1": 65, "symmetry": "B1", "allowed_in": "Raman and infrared", "gruneisen_parameter": 0.6, "slope_cm-1_per_GPa": 0.3, "kinetic_energy_and_motion": "Gd 60%, W 33%"}, {"frequency_cm-1": 73, "symmetry": "A", "allowed_in": "Raman", "gruneisen_parameter": 1.1, "slope_cm-1_per_GPa": 0.6, "kinetic_energy_and_motion": "Gd 59%, W 31%"}, {"frequency_cm-1": 75, "symmetry": "B1", "allowed_in": "Raman and infrared", "gruneisen_parameter": 0.7, "slope_cm-1_per_GPa": 0.4, "kinetic_energy_and_motion": "Gd 45%, W 45%"}, {"frequency_cm-1": 77, "symmetry": "B2", "allowed_in": "Raman and infrared", "gruneisen_parameter": 0.3, "slope_cm-1_per_GPa": 0.1, "kinetic_energy_and_motion": "Gd 43%, W 37%, O 19%"}, {"frequency_cm-1": 86, "symmetry": "A", "allowed_in": "Raman", "gruneisen_parameter": 2.1, "slope_cm-1_per_GPa": 1.3, "kinetic_energy_and_motion": "Gd 61%, W 32%"}, {"frequency_cm-1": 89, "symmetry": "B1", "allowed_in": "Raman and infrared", "gruneisen_parameter": 2.2, "slope_cm-1_per_GPa": 1.4, "kinetic_energy_and_motion": "Gd 74%"}, {"frequency_cm-1": 93, "symmetry": "B3", "allowed_in": "Raman and infrared", "gruneisen_parameter": 2.2, "slope_cm-1_per_GPa": 1.4, "kinetic_energy_and_motion": "Gd 74%, O 17%"}, {"frequency_cm-1": 95, "symmetry": "B2", "allowed_in": "Raman and infrared", "gruneisen_parameter": 1.4, "slope_cm-1_per_GPa": 0.9, "kinetic_energy_and_motion": "Gd 71%, W 23%"}, {"frequency_cm-1": 98, "symmetry": "B2", "allowed_in": "Raman and infrared", "gruneisen_parameter": 2.7, "slope_cm-1_per_GPa": 1.9, "kinetic_energy_and_motion": "Gd 82%"}, {"frequency_cm-1": 98, "symmetry": "A", "allowed_in": "Raman", "gruneisen_parameter": 2.2, "slope_cm-1_per_GPa": 1.5, "kinetic_energy_and_motion": "Gd 81%"}, {"frequency_cm-1": 102, "symmetry": "B3", "allowed_in": "Raman and infrared", "gruneisen_parameter": 1.1, "slope_cm-1_per_GPa": 0.8, "kinetic_energy_and_motion": "Gd 89%"}, {"frequency_cm-1": 104, "symmetry": "A", "allowed_in": "Raman", "gruneisen_parameter": 2.2, "slope_cm-1_per_GPa": 1.6, "kinetic_energy_and_motion": "Gd 91%"}, {"frequency_cm-1": 113, "symmetry": "B3", "allowed_in": "Raman and infrared", "gruneisen_parameter": 1.4, "slope_cm-1_per_GPa": 1.1, "kinetic_energy_and_motion": "Gd 73%, W 21%"}, {"frequency_cm-1": 115, "symmetry": "B3", "allowed_in": "Raman and infrared", "gruneisen_parameter": 0.9, "slope_cm-1_per_GPa": 0.7, "kinetic_energy_and_motion": "Gd 65%, W 21%"}, {"frequency_cm-1": 122, "symmetry": "B1", "allowed_in": "Raman and infrared", "gruneisen_parameter": 0.9, "slope_cm-1_per_GPa": 0.8, "kinetic_energy_and_motion": "Gd 86%"}, {"frequency_cm-1": 132, "symmetry": "A", "allowed_in": "Raman", "gruneisen_parameter": 2.0, "slope_cm-1_per_GPa": 1.9, "kinetic_energy_and_motion": "Gd 85%"}, {"frequency_cm-1": 133, "symmetry": "B2", "allowed_in": "Raman and infrared", "gruneisen_parameter": 1.5, "slope_cm-1_per_GPa": 1.4, "kinetic_energy_and_motion": "Gd 77%"}, {"frequency_cm-1": 136, "symmetry": "B3", "allowed_in": "Raman and infrared", "gruneisen_parameter": -0.5, "slope_cm-1_per_GPa": -0.5, "kinetic_energy_and_motion": "W 48%, O 42%"}, {"frequency_cm-1": 137, "symmetry": "A", "allowed_in": "Raman", "gruneisen_parameter": 0.5, "slope_cm-1_per_GPa": 0.5, "kinetic_energy_and_motion": "O 48%, Gd 30%, W 23%"}, {"frequency_cm-1": 145, "symmetry": "B1", "allowed_in": "Raman and infrared", "gruneisen_parameter": 0.8, "slope_cm-1_per_GPa": 0.8, "kinetic_energy_and_motion": "Gd 44%, O 34%, W 23%"}, {"frequency_cm-1": 152, "symmetry": "B2", "allowed_in": "Raman and infrared", "gruneisen_parameter": 0.4, "slope_cm-1_per_GPa": 0.5, "kinetic_energy_and_motion": "Gd 43%, W 31%, O 26%"}, {"frequency_cm-1": 153, "symmetry": "B1", "allowed_in": "Raman and infrared", "gruneisen_parameter": 0.6, "slope_cm-1_per_GPa": 0.7, "kinetic_energy_and_motion": "O 52%, Gd 37%"}, {"frequency_cm-1": 155, "symmetry": "B3", "allowed_in": "Raman and infrared", "gruneisen_parameter": 1.4, "slope_cm-1_per_GPa": 1.6, "kinetic_energy_and_motion": "Gd 74%"}, {"frequency_cm-1": 162, "symmetry": "A", "allowed_in": "Raman", "gruneisen_parameter": 0.8, "slope_cm-1_per_GPa": 0.9, "kinetic_energy_and_motion": "O 56%, Gd 29%"}, {"frequency_cm-1": 163, "symmetry": "B3", "allowed_in": "Raman and infrared", "gruneisen_parameter": 0.3, "slope_cm-1_per_GPa": 0.3, "kinetic_energy_and_motion": "O 45%, W 33%, Gd 22%"}, {"frequency_cm-1": 165, "symmetry": "B2", "allowed_in": "Raman and infrared", "gruneisen_parameter": 1.9, "slope_cm-1_per_GPa": 2.3, "kinetic_energy_and_motion": "Gd 78%"}, {"frequency_cm-1": 167, "symmetry": "B1", "allowed_in": "Raman and infrared", "gruneisen_parameter": 1.8, "slope_cm-1_per_GPa": 2.1, "kinetic_energy_and_motion": "O 63%, Gd 25%"}, {"frequency_cm-1": 167, "symmetry": "B3", "allowed_in": "Raman and infrared", "gruneisen_parameter": 1.2, "slope_cm-1_per_GPa": 1.5, "kinetic_energy_and_motion": "Gd 58%, W 24%, O 17%"}, {"frequency_cm-1": 169, "symmetry": "B2", "allowed_in": "Raman and infrared", "gruneisen_parameter": 1.2, "slope_cm-1_per_GPa": 1.4, "kinetic_energy_and_motion": "Gd 55%, W 25%, O 20%"}, {"frequency_cm-1": 175, "symmetry": "A", "allowed_in": "Raman", "gruneisen_parameter": 0.45, "slope_cm-1_per_GPa": 0.6, "kinetic_energy_and_motion": "O 41%, Gd 35%, W 23%"}, {"frequency_cm-1": 178, "symmetry": "B1", "allowed_in": "Raman and infrared", "gruneisen_parameter": 1.39, "slope_cm-1_per_GPa": 1.8, "kinetic_energy_and_motion": "Gd 57%, W 25%, O 18%"}, {"frequency_cm-1": 183, "symmetry": "B2", "allowed_in": "Raman and infrared", "gruneisen_parameter": 1.25, "slope_cm-1_per_GPa": 1.6, "kinetic_energy_and_motion": "Gd 48%, W 28%, O 23%"}, {"frequency_cm-1": 183, "symmetry": "B1", "allowed_in": "Raman and infrared", "gruneisen_parameter": 0.93, "slope_cm-1_per_GPa": 1.2, "kinetic_energy_and_motion": "Gd 73%, O 20%"}, {"frequency_cm-1": 186, "symmetry": "B2", "allowed_in": "Raman and infrared", "gruneisen_parameter": 0.04, "slope_cm-1_per_GPa": 0.1, "kinetic_energy_and_motion": "O 72%, Gd 20%"}, {"frequency_cm-1": 194, "symmetry": "A", "allowed_in": "Raman", "gruneisen_parameter": 0.94, "slope_cm-1_per_GPa": 1.3, "kinetic_energy_and_motion": "O 42%, Gd 34%, W 24%"}, {"frequency_cm-1": 200, "symmetry": "B3", "allowed_in": "Raman and infrared", "gruneisen_parameter": 1.34, "slope_cm-1_per_GPa": 1.9, "kinetic_energy_and_motion": "Gd 55%, W 25%, O 20%"}, {"frequency_cm-1": 217, "symmetry": "B3", "allowed_in": "Raman and infrared", "gruneisen_parameter": 1.37, "slope_cm-1_per_GPa": 2.1, "kinetic_energy_and_motion": "O 88%"}, {"frequency_cm-1": 226, "symmetry": "A", "allowed_in": "Raman", "gruneisen_parameter": 1.45, "slope_cm-1_per_GPa": 2.3, "kinetic_energy_and_motion": "O 74%, Gd 15%"}, {"frequency_cm-1": 237, "symmetry": "A", "allowed_in": "Raman", "gruneisen_parameter": 1.33, "slope_cm-1_per_GPa": 2.2, "kinetic_energy_and_motion": "O 63%, W 22%"}, {"frequency_cm-1": 237, "symmetry": "B1", "allowed_in": "Raman and infrared", "gruneisen_parameter": 0.95, "slope_cm-1_per_GPa": 1.6, "kinetic_energy_and_motion": "O 79%"}, {"frequency_cm-1": 243, "symmetry": "B2", "allowed_in": "Raman and infrared", "gruneisen_parameter": 1.09, "slope_cm-1_per_GPa": 1.9, "kinetic_energy_and_motion": "O 78%"}, {"frequency_cm-1": 250, "symmetry": "B3", "allowed_in": "Raman and infrared", "gruneisen_parameter": 1.12, "slope_cm-1_per_GPa": 2.0, "kinetic_energy_and_motion": "O 82%"}, {"frequency_cm-1": 252, "symmetry": "B2", "allowed_in": "Raman and infrared", "gruneisen_parameter": 0.87, "slope_cm-1_per_GPa": 1.5, "kinetic_energy_and_motion": "O 72%, W 22%"}, {"frequency_cm-1": 254, "symmetry": "B1", "allowed_in": "Raman and infrared", "gruneisen_parameter": 1.19, "slope_cm-1_per_GPa": 2.1, "kinetic_energy_and_motion": "O 74%, W 15%; turns WO₆ groups"}, {"frequency_cm-1": 278, "symmetry": "B2", "allowed_in": "Raman and infrared", "gruneisen_parameter": 0.71, "slope_cm-1_per_GPa": 1.4, "kinetic_energy_and_motion": "O 84%; bends WO₆ groups"}, {"frequency_cm-1": 278, "symmetry": "A", "allowed_in": "Raman", "gruneisen_parameter": 1.28, "slope_cm-1_per_GPa": 2.5, "kinetic_energy_and_motion": "O 89%; bends WO₆ groups"}, {"frequency_cm-1": 280, "symmetry": "B3", "allowed_in": "Raman and infrared", "gruneisen_parameter": 1.02, "slope_cm-1_per_GPa": 2.0, "kinetic_energy_and_motion": "O 86%; bends WO₆ groups"}, {"frequency_cm-1": 280, "symmetry": "B1", "allowed_in": "Raman and infrared", "gruneisen_parameter": 0.7, "slope_cm-1_per_GPa": 1.4, "kinetic_energy_and_motion": "O 68%, W 22%; bends WO₆ groups"}, {"frequency_cm-1": 289, "symmetry": "A", "allowed_in": "Raman", "gruneisen_parameter": 0.84, "slope_cm-1_per_GPa": 1.7, "kinetic_energy_and_motion": "O 91%; bends WO₆ groups"}, {"frequency_cm-1": 293, "symmetry": "B1", "allowed_in": "Raman and infrared", "gruneisen_parameter": 0.76, "slope_cm-1_per_GPa": 1.6, "kinetic_energy_and_motion": "O 96%; bends WO₆ groups"}, {"frequency_cm-1": 295, "symmetry": "B3", "allowed_in": "Raman and infrared", "gruneisen_parameter": 0.65, "slope_cm-1_per_GPa": 1.4, "kinetic_energy_and_motion": "O 88%; bends WO₆ groups"}, {"frequency_cm-1": 296, "symmetry": "B2", "allowed_in": "Raman and infrared", "gruneisen_parameter": 1.17, "slope_cm-1_per_GPa": 2.5, "kinetic_energy_and_motion": "O 97%; bends WO₆ groups"}, {"frequency_cm-1": 315, "symmetry": "B2", "allowed_in": "Raman and infrared", "gruneisen_parameter": 1.65, "slope_cm-1_per_GPa": 3.7, "kinetic_energy_and_motion": "O 99%; bends WO₆ groups"}, {"frequency_cm-1": 318, "symmetry": "B1", "allowed_in": "Raman and infrared", "gruneisen_parameter": 1.87, "slope_cm-1_per_GPa": 4.2, "kinetic_energy_and_motion": "O 95%; bends WO₆ groups"}, {"frequency_cm-1": 321, "symmetry": "B3", "allowed_in": "Raman and infrared", "gruneisen_parameter": 2.33, "slope_cm-1_per_GPa": 5.3, "kinetic_energy_and_motion": "O 99%; bends WO₆ groups"}, {"frequency_cm-1": 327, "symmetry": "A", "allowed_in": "Raman", "gruneisen_parameter": 1.58, "slope_cm-1_per_GPa": 3.6, "kinetic_energy_and_motion": "O 98%; bends WO₆ groups"}, {"frequency_cm-1": 338, "symmetry": "B2", "allowed_in": "Raman and infrared", "gruneisen_parameter": 1.31, "slope_cm-1_per_GPa": 3.1, "kinetic_energy_and_motion": "O 92%; bends WO₆ groups"}, {"frequency_cm-1": 346, "symmetry": "B1", "allowed_in": "Raman and infrared", "gruneisen_parameter": 1.35, "slope_cm-1_per_GPa": 3.3, "kinetic_energy_and_motion": "O 79%, W 19%; bends WO₆ groups"}, {"frequency_cm-1": 348, "symmetry": "B3", "allowed_in": "Raman and infrared", "gruneisen_parameter": 1.53, "slope_cm-1_per_GPa": 3.8, "kinetic_energy_and_motion": "O 95%; stretches Gd–O"}, {"frequency_cm-1": 351, "symmetry": "A", "allowed_in": "Raman", "gruneisen_parameter": 1.44, "slope_cm-1_per_GPa": 3.6, "kinetic_energy_and_motion": "O 92%; bends WO₆ groups"}, {"frequency_cm-1": 368, "symmetry": "A", "allowed_in": "Raman", "gruneisen_parameter": 0.98, "slope_cm-1_per_GPa": 2.5, "kinetic_energy_and_motion": "O 89%; bends WO₆ groups"}, {"frequency_cm-1": 369, "symmetry": "B1", "allowed_in": "Raman and infrared", "gruneisen_parameter": 1.39, "slope_cm-1_per_GPa": 3.6, "kinetic_energy_and_motion": "O 89%; bends WO₆ groups"}, {"frequency_cm-1": 370, "symmetry": "B2", "allowed_in": "Raman and infrared", "gruneisen_parameter": 1.2, "slope_cm-1_per_GPa": 3.1, "kinetic_energy_and_motion": "O 94%; bends WO₆ groups"}, {"frequency_cm-1": 376, "symmetry": "A", "allowed_in": "Raman", "gruneisen_parameter": 1.51, "slope_cm-1_per_GPa": 4.0, "kinetic_energy_and_motion": "O 86%; bends WO₆ groups"}, {"frequency_cm-1": 392, "symmetry": "B3", "allowed_in": "Raman and infrared", "gruneisen_parameter": 0.8, "slope_cm-1_per_GPa": 2.2, "kinetic_energy_and_motion": "O 99%; bends WO₆ groups"}, {"frequency_cm-1": 419, "symmetry": "B1", "allowed_in": "Raman and infrared", "gruneisen_parameter": 0.82, "slope_cm-1_per_GPa": 2.4, "kinetic_energy_and_motion": "O 97%; bends WO₆ groups"}, {"frequency_cm-1": 423, "symmetry": "B2", "allowed_in": "Raman and infrared", "gruneisen_parameter": 1.31, "slope_cm-1_per_GPa": 3.9, "kinetic_energy_and_motion": "O 93%; bends WO₆ groups"}, {"frequency_cm-1": 427, "symmetry": "B3", "allowed_in": "Raman and infrared", "gruneisen_parameter": 1.38, "slope_cm-1_per_GPa": 4.2, "kinetic_energy_and_motion": "O 94%; bends WO₆ groups"}, {"frequency_cm-1": 437, "symmetry": "B1", "allowed_in": "Raman and infrared", "gruneisen_parameter": 1.29, "slope_cm-1_per_GPa": 4.0, "kinetic_energy_and_motion": "O 94%; bends WO₆ groups"}, {"frequency_cm-1": 451, "symmetry": "A", "allowed_in": "Raman", "gruneisen_parameter": 1.29, "slope_cm-1_per_GPa": 4.1, "kinetic_energy_and_motion": "O 98%; bends WO₆ groups"}, {"frequency_cm-1": 463, "symmetry": "B2", "allowed_in": "Raman and infrared", "gruneisen_parameter": 1.09, "slope_cm-1_per_GPa": 3.6, "kinetic_energy_and_motion": "O 95%; bends WO₆ groups"}, {"frequency_cm-1": 465, "symmetry": "B3", "allowed_in": "Raman and infrared", "gruneisen_parameter": 0.93, "slope_cm-1_per_GPa": 3.0, "kinetic_energy_and_motion": "O 97%; bends WO₆ groups"}, {"frequency_cm-1": 484, "symmetry": "A", "allowed_in": "Raman", "gruneisen_parameter": 0.95, "slope_cm-1_per_GPa": 3.2, "kinetic_energy_and_motion": "O 97%; bends WO₆ groups"}, {"frequency_cm-1": 492, "symmetry": "B2", "allowed_in": "Raman and infrared", "gruneisen_parameter": 1.3, "slope_cm-1_per_GPa": 4.5, "kinetic_energy_and_motion": "O 97%; bends WO₆ groups"}, {"frequency_cm-1": 497, "symmetry": "B1", "allowed_in": "Raman and infrared", "gruneisen_parameter": 1.18, "slope_cm-1_per_GPa": 4.2, "kinetic_energy_and_motion": "O 99%; bends WO₆ groups"}, {"frequency_cm-1": 500, "symmetry": "B3", "allowed_in": "Raman and infrared", "gruneisen_parameter": 1.05, "slope_cm-1_per_GPa": 3.7, "kinetic_energy_and_motion": "O 98%; stretches W–O antisymmetrically"}, {"frequency_cm-1": 512, "symmetry": "A", "allowed_in": "Raman", "gruneisen_parameter": 0.91, "slope_cm-1_per_GPa": 3.3, "kinetic_energy_and_motion": "O 99%; bends WO₆ groups"}, {"frequency_cm-1": 519, "symmetry": "B3", "allowed_in": "Raman and infrared", "gruneisen_parameter": 0.83, "slope_cm-1_per_GPa": 3.0, "kinetic_energy_and_motion": "O 100%; bends WO₆ groups"}, {"frequency_cm-1": 528, "symmetry": "B3", "allowed_in": "Raman and infrared", "gruneisen_parameter": 0.88, "slope_cm-1_per_GPa": 3.3, "kinetic_energy_and_motion": "O 98%; bends WO₆ groups"}, {"frequency_cm-1": 529, "symmetry": "B1", "allowed_in": "Raman and infrared", "gruneisen_parameter": 0.95, "slope_cm-1_per_GPa": 3.5, "kinetic_energy_and_motion": "O 99%; bends WO₆ groups"}, {"frequency_cm-1": 538, "symmetry": "A", "allowed_in": "Raman", "gruneisen_parameter": 0.93, "slope_cm-1_per_GPa": 3.5, "kinetic_energy_and_motion": "O 99%; bends WO₆ groups"}, {"frequency_cm-1": 550, "symmetry": "B2", "allowed_in": "Raman and infrared", "gruneisen_parameter": 1.03, "slope_cm-1_per_GPa": 4.0, "kinetic_energy_and_motion": "O 99%; stretches W–O antisymmetrically"}, {"frequency_cm-1": 554, "symmetry": "B2", "allowed_in": "Raman and infrared", "gruneisen_parameter": 0.89, "slope_cm-1_per_GPa": 3.5, "kinetic_energy_and_motion": "O 97%; bends WO₆ groups"}, {"frequency_cm-1": 554, "symmetry": "B1", "allowed_in": "Raman and infrared", "gruneisen_parameter": 0.9, "slope_cm-1_per_GPa": 3.5, "kinetic_energy_and_motion": "O 99%; stretches W–O antisymmetrically"}, {"frequency_cm-1": 579, "symmetry": "B3", "allowed_in": "Raman and infrared", "gruneisen_parameter": 1.12, "slope_cm-1_per_GPa": 4.5, "kinetic_energy_and_motion": "O 100%; stretches W–O antisymmetrically"}, {"frequency_cm-1": 580, "symmetry": "A", "allowed_in": "Raman", "gruneisen_parameter": 1.01, "slope_cm-1_per_GPa": 4.1, "kinetic_energy_and_motion": "O 94%; stretches W–O antisymmetrically"}, {"frequency_cm-1": 585, "symmetry": "B2", "allowed_in": "Raman and infrared", "gruneisen_parameter": 1.14, "slope_cm-1_per_GPa": 4.7, "kinetic_energy_and_motion": "O 99%; stretches Gd–O"}, {"frequency_cm-1": 590, "symmetry": "B1", "allowed_in": "Raman and infrared", "gruneisen_parameter": 1.07, "slope_cm-1_per_GPa": 4.5, "kinetic_energy_and_motion": "O 99%; stretches Gd–O"}, {"frequency_cm-1": 592, "symmetry": "A", "allowed_in": "Raman", "gruneisen_parameter": 1.07, "slope_cm-1_per_GPa": 4.5, "kinetic_energy_and_motion": "O 98%; stretches W–O antisymmetrically"}, {"frequency_cm-1": 613, "symmetry": "B1", "allowed_in": "Raman and infrared", "gruneisen_parameter": 1.0, "slope_cm-1_per_GPa": 4.3, "kinetic_energy_and_motion": "O 97%; stretches W–O antisymmetrically"}, {"frequency_cm-1": 615, "symmetry": "B2", "allowed_in": "Raman and infrared", "gruneisen_parameter": 0.94, "slope_cm-1_per_GPa": 4.1, "kinetic_energy_and_motion": "O 95%; stretches W–O antisymmetrically"}, {"frequency_cm-1": 618, "symmetry": "B3", "allowed_in": "Raman and infrared", "gruneisen_parameter": 1.09, "slope_cm-1_per_GPa": 4.8, "kinetic_energy_and_motion": "O 97%; stretches W–O antisymmetrically"}, {"frequency_cm-1": 622, "symmetry": "A", "allowed_in": "Raman", "gruneisen_parameter": 1.0, "slope_cm-1_per_GPa": 4.4, "kinetic_energy_and_motion": "O 97%; stretches W–O antisymmetrically"}, {"frequency_cm-1": 628, "symmetry": "B2", "allowed_in": "Raman and infrared", "gruneisen_parameter": 0.84, "slope_cm-1_per_GPa": 3.7, "kinetic_energy_and_motion": "O 98%; stretches W–O antisymmetrically"}, {"frequency_cm-1": 636, "symmetry": "B1", "allowed_in": "Raman and infrared", "gruneisen_parameter": 0.92, "slope_cm-1_per_GPa": 4.1, "kinetic_energy_and_motion": "O 95%; stretches W–O antisymmetrically"}, {"frequency_cm-1": 672, "symmetry": "B2", "allowed_in": "Raman and infrared", "gruneisen_parameter": 0.94, "slope_cm-1_per_GPa": 4.5, "kinetic_energy_and_motion": "O 94%; stretches W–O antisymmetrically"}, {"frequency_cm-1": 673, "symmetry": "A", "allowed_in": "Raman", "gruneisen_parameter": 0.9, "slope_cm-1_per_GPa": 4.2, "kinetic_energy_and_motion": "O 97%; stretches W–O antisymmetrically"}, {"frequency_cm-1": 694, "symmetry": "B1", "allowed_in": "Raman and infrared", "gruneisen_parameter": 0.93, "slope_cm-1_per_GPa": 4.5, "kinetic_energy_and_motion": "O 96%; stretches W–O antisymmetrically"}, {"frequency_cm-1": 708, "symmetry": "B3", "allowed_in": "Raman and infrared", "gruneisen_parameter": 0.68, "slope_cm-1_per_GPa": 3.4, "kinetic_energy_and_motion": "O 90%; stretches W–O antisymmetrically"}, {"frequency_cm-1": 739, "symmetry": "B3", "allowed_in": "Raman and infrared", "gruneisen_parameter": 0.91, "slope_cm-1_per_GPa": 4.7, "kinetic_energy_and_motion": "O 95%; stretches W–O"}, {"frequency_cm-1": 820, "symmetry": "B1", "allowed_in": "Raman and infrared", "gruneisen_parameter": 0.66, "slope_cm-1_per_GPa": 3.8, "kinetic_energy_and_motion": "O 99%; stretches W–O symmetrically"}, {"frequency_cm-1": 824, "symmetry": "A", "allowed_in": "Raman", "gruneisen_parameter": 0.69, "slope_cm-1_per_GPa": 4.0, "kinetic_energy_and_motion": "O 100%; stretches W–O symmetrically"}, {"frequency_cm-1": 828, "symmetry": "B2", "allowed_in": "Raman and infrared", "gruneisen_parameter": 0.65, "slope_cm-1_per_GPa": 3.8, "kinetic_energy_and_motion": "O 99%; stretches W–O symmetrically"}, {"frequency_cm-1": 834, "symmetry": "B3", "allowed_in": "Raman and infrared", "gruneisen_parameter": 0.65, "slope_cm-1_per_GPa": 3.8, "kinetic_energy_and_motion": "O 98%; stretches W–O"}], "bulk_modulus_GPa": 142, "percent_change_of_axes_for_1_percent_of_volume": {"a": 0.28, "b": 0.34, "c": 0.38}}, "structure": {"cell": {"a": 5.286, "b": 9.15, "c": 10.015}, "sites": [["Gd", "4a", 0.0218, 0.1037, 0.4648], ["Gd", "4a", 0.0342, 0.2194, 0.8711], ["W", "4a", 0.0405, 0.4954, 0.3482], ["O", "4a", 0.077, 0.8464, 0.0288], ["O", "4a", 0.1731, 0.9519, 0.2924], ["O", "4a", 0.1872, 0.6364, 0.8201], ["O", "4a", 0.1897, 0.6383, 0.2379], ["O", "4a", 0.226, 0.112, 0.0668], ["O", "4a", 0.2495, 0.5897, 0.492]], "relaxed_in": "r²SCAN", "starting_structure": "a calculated one from the Materials Project"}, "ground_state": {"method": "r²SCAN", "program": "dft", "energy_above_hull_meV_per_atom": 8, "magnetic_order": "antiferromagnetic", "kind_of_order_is_decided_in_this_method": false}, "notes_on_the_results": {"notes": ["A separate calculation of its harmonic spectrum, by frozen waves, found no imaginary mode at its own wavevectors.", "The remaining notes are on the crystal's structure and ground state.", "The crystal lies 8 meV per atom above another structure of this formula, one built by analogy with a form of Sm₂WO₆, in space group P2/c.", "The magnetic order is undecided, since the lowest states are too close to rank with confidence."]}, "run_times": {"this_property": ["r²SCAN relaxation in a fixed cell, 6 runs (36 atoms, 90 k-points, spin-polarised): from 3.0 min (4 steps) to 5.4 min (5 steps) on 16 vCPUs (AMD EPYC), summing to 25 min.", "r²SCAN finite-difference Γ-point phonons with their ground state, 3 runs (36 atoms, 24 k-points, spin-polarised): 43 to 52 min each on 16 vCPUs (AMD EPYC), summing to 2.4 h.", "Together these used 45 vCPU-hours."]}}